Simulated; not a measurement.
{"material": "amorphous SiO₂/largely crystalline HfO₂ with an oxide layer of 50% B and 50% Mg", "family": "dipole layers between amorphous silica and largely crystalline hafnia", "design": {"dopant": "Mg", "codopant": "B", "share": 50}, "added_cations_1e14_per_cm2": {"B": 3.63, "Mg": 3.63}, "method": "Learned potentials made this structure. NEP89 quenched the two films, and PET-MAD relaxed them, and then, with every mass set to 25 u, melted the middle of the stack at 5000 K, held it at 3200 K for 4.5 ps, cooled it to 1400 K in 9 ps and then to 100 K, and relaxed it. r²SCAN at 500 eV (PAW, Γ point, dipole correction) then relaxed it for up to 12 steps, towards 0.12 eV/Å. Atoms tagged 0 stayed where the potentials put them, and those tagged 2 moved as one body. The undoped stacks' and crystalline oxides' values were calculated beforehand in the DFT code, with the same PAW files. A threshold shift is the vacuum step of a blank, which is the same stack with a layer of HfO₂, less this stack's.", "check_against_measurements": "This method missed its check: for six elements, differences between mean shifts were 0.32 V off, where 0.25 was allowed and predicting no change gives 0.44. That supports a large change's direction, and not its size. The other quantities are unchecked.", "limits": "There is no silicon channel, gate metal or fixed charge, and the layer was put at the interface by hand. The potentials have no explicit long-range electrostatics. PET-MAD's energies favour large dipoles more than r²SCAN's do, so it probably exaggerates differences between layers. The slab's free faces can set its gap. The melt's height is fixed by an assumed volume for each oxide, which the added thickness mostly repeats.", "note": "This is one small glass. Its step scatters from glass to glass by 0.6 to 1.2 V, depending on the layer, so only the mean of many is a prediction. A state's shares are as the DFT code divides it among the atoms, and another division would give other shares.", "zero_of_the_shifts": "The blank only adds HfO₂ to HfO₂, which should shift nothing, yet its vacuum step lies 0.26 ± 0.05 V from that of the stack with no layer, for an unknown cause. So the zero of these shifts is unsure by about that much, and those from the blank were mostly more negative than the measured ones. This layer's mean shift is negative from the blank and positive from the stack with no layer, so the calculation doesn't show which way it moves a threshold.", "threshold_shift_of_all_cells_V": {"mean": -0.23, "standard_error": 0.079, "cells": 127, "mean_from_the_stack_with_no_layer": 0.039}, "r2SCAN": {"vacuum_step_hafnia_less_silica_eV": -1.768, "slab_gap_eV": 3.633, "highest_filled_state_shares": {"O": 0.94, "Si": 0.03, "Hf": 0.01, "B": 0.0, "Mg": 0.01}, "lowest_empty_state_shares": {"O": 0.47, "Si": 0.0, "Hf": 0.53, "B": 0.0, "Mg": 0.0}, "threshold_shift_V": 0.852, "largest_force_left_eV_per_angstrom": 0.102, "dopants": {"B": {"effective_coordination_number": 2.96, "oxygen_bond_angstrom": 1.375, "share_of_its_oxygens_on_Si": 0.08, "share_of_its_oxygens_on_Hf": 0.75}, "Mg": {"effective_coordination_number": 4.01, "oxygen_bond_angstrom": 2.017, "share_of_its_oxygens_on_Si": 0.14, "share_of_its_oxygens_on_Hf": 0.79}}, "Si_O_Si_bridges": 46, "oxygens_on_one_Si": 4, "O_O_bonds": 0}, "structure_from_the_learned_potentials": {"cell_angstrom": [10.5, 10.5, 29.0], "elements": "O O O O O O O O O O Si O O Si O Si O Si Si Si O O Si O Si Si O O O O O O O O O Si Si Si Si O O O O Si Si Si Si O O O O O O Si O Si Si Si O Si Si O O O Si O O O O O O O O O Hf O O Hf O O O O Hf Hf O Hf Hf O O O O O O O Hf Hf Hf O O O Hf O O O O Hf O O O O O Hf Hf O O O O Hf O O O Hf Hf O O Hf Hf O O O Hf O Hf O O Hf Hf O Hf O Hf O O O O O O O B Mg B O O B O B O Mg Mg Mg O O", "tags": "111111010110011001101100110001111110100000001100101011010100010101000000212212122222111121121111122112211112221212222211212122112222211111212211111111111111111111", "positions_angstrom": [[1.512, 4.49, 11.017], [1.603, 6.273, 12.507], [10.205, 10.121, 11.25], [1.648, 0.474, 9.817], [9.674, 5.799, 11.342], [9.269, 3.496, 15.312], [4.453, 9.65, 6.996], [9.863, 1.526, 13.499], [8.537, 1.467, 6.547], [7.92, 7.279, 10.391], [2.729, 5.393, 11.646], [7.376, 3.233, 5.234], [0.946, 4.693, 7.236], [3.724, 2.861, 12.66], [5.84, 0.13, 10.843], [6.876, 3.673, 9.158], [5.668, 2.308, 6.759], [6.456, 2.312, 13.666], [1.647, 2.007, 10.424], [7.638, 4.477, 6.275], [7.559, 4.669, 10.21], [6.963, 2.121, 9.586], [7.037, 1.801, 6.02], [3.736, 7.984, 9.055], [9.352, 3.07, 13.801], [0.152, 10.318, 9.686], [4.227, 7.091, 6.648], [0.634, 2.072, 6.828], [2.06, 8.692, 7.129], [7.359, 9.02, 12.307], [3.416, 4.474, 12.812], [3.79, 5.888, 10.564], [8.18, 0.985, 11.61], [0.215, 2.124, 11.214], [7.057, 5.622, 15.886], [10.15, 5.696, 7.26], [6.949, 7.562, 11.69], [1.544, 3.213, 7.565], [5.978, 0.838, 9.406], [6.539, 0.26, 5.642], [0.088, 8.867, 8.962], [5.784, 6.479, 8.625], [7.687, 3.846, 7.773], [4.573, 2.698, 7.885], [6.945, 0.034, 12.026], [4.746, 6.99, 9.805], [0.469, 8.68, 7.38], [9.09, 5.178, 6.135], [5.492, 7.767, 10.976], [5.279, 3.87, 8.8], [6.405, 0.68, 13.427], [10.352, 9.984, 6.604], [2.964, 2.244, 11.368], [9.756, 1.033, 11.942], [9.738, 0.863, 8.734], [0.42, 5.164, 12.048], [5.798, 6.813, 7.018], [8.654, 5.88, 10.112], [4.536, 1.378, 8.841], [9.944, 0.983, 7.134], [3.575, 8.362, 7.466], [6.894, 6.461, 12.806], [6.461, 5.6, 6.188], [10.383, 4.149, 13.159], [6.073, 9.755, 6.859], [6.161, 2.399, 15.26], [9.519, 5.755, 8.753], [6.605, 8.215, 6.707], [3.15, 3.108, 7.224], [6.627, 10.364, 8.275], [1.504, 2.949, 9.153], [10.481, 7.232, 6.863], [4.689, 1.378, 21.948], [10.028, 2.925, 19.233], [1.187, 8.099, 23.338], [1.184, 9.353, 21.755], [8.352, 8.024, 18.11], [6.436, 5.514, 22.238], [6.548, 10.278, 20.194], [1.189, 6.627, 21.95], [6.435, 4.14, 23.708], [8.183, 9.355, 21.755], [9.936, 5.516, 22.238], [4.688, 2.847, 23.34], [2.276, 3.614, 15.508], [4.762, 2.812, 19.7], [6.204, 3.917, 16.581], [10.155, 5.507, 20.133], [8.186, 6.63, 21.948], [4.144, 7.132, 14.439], [2.823, 0.037, 20.142], [1.19, 4.102, 21.758], [0.766, 4.897, 17.88], [5.166, 4.243, 18.334], [10.035, 6.692, 18.525], [1.286, 9.187, 19.553], [4.692, 9.624, 19.648], [2.938, 1.7, 23.765], [2.936, 4.141, 23.716], [1.331, 10.432, 17.797], [8.312, 1.872, 19.34], [9.932, 1.701, 23.765], [2.938, 6.951, 23.766], [5.521, 7.851, 19.084], [3.378, 1.572, 16.245], [9.834, 3.596, 17.157], [8.166, 0.196, 18.136], [6.436, 9.391, 23.713], [8.187, 1.383, 21.939], [4.687, 6.63, 21.946], [0.967, 7.861, 17.935], [9.934, 0.265, 22.239], [4.038, 6.501, 18.904], [6.435, 6.948, 23.765], [9.936, 6.951, 23.764], [4.692, 9.354, 21.753], [4.684, 4.102, 21.757], [2.936, 0.265, 22.238], [2.882, 5.385, 20.115], [6.642, 2.535, 20.11], [1.186, 1.378, 21.955], [8.099, 9.304, 16.499], [4.688, 8.099, 23.338], [10.042, 8.184, 20.01], [2.937, 9.392, 23.707], [8.186, 2.849, 23.334], [3.025, 5.486, 15.386], [3.408, 6.205, 17.146], [8.187, 4.107, 21.752], [6.441, 1.698, 23.762], [8.186, 8.099, 23.339], [9.935, 4.142, 23.709], [6.439, 0.262, 22.237], [2.688, 2.789, 19.325], [6.33, 9.77, 16.046], [1.196, 4.077, 19.669], [8.338, 9.302, 19.676], [9.726, 0.27, 20.119], [1.186, 2.851, 23.342], [4.676, 1.029, 18.717], [2.937, 5.513, 22.242], [9.931, 9.392, 23.71], [3.211, 9.267, 15.313], [3.045, 8.173, 19.448], [0.167, 1.774, 16.895], [10.138, 9.993, 16.208], [7.808, 3.11, 13.264], [4.849, 4.712, 15.297], [2.946, 2.437, 15.295], [5.888, 6.246, 14.364], [3.158, 7.979, 14.881], [7.889, 3.121, 17.686], [8.396, 7.534, 15.542], [8.22, 6.324, 16.103], [3.28, 2.043, 13.982], [0.291, 0.453, 16.957], [1.949, 7.294, 15.118], [1.362, 8.795, 16.259], [4.691, 0.143, 15.475], [2.756, 1.297, 18.088], [9.108, 5.704, 16.96], [5.337, 2.839, 12.603]]}, "structure_after_r2SCAN": {"cell_angstrom": [10.5, 10.5, 29.0], "elements": "O O O O O O O O O O Si O O Si O Si O Si Si Si O O Si O Si Si O O O O O O O O O Si Si Si Si O O O O Si Si Si Si O O O O O O Si O Si Si Si O Si Si O O O Si O O O O O O O O O Hf O O Hf O O O O Hf Hf O Hf Hf O O O O O O O Hf Hf Hf O O O Hf O O O O Hf O O O O O Hf Hf O O O O Hf O O O Hf Hf O O Hf Hf O O O Hf O Hf O O Hf Hf O Hf O Hf O O O O O O O B Mg B O O B O B O Mg Mg Mg O O", "tags": "111111010110011001101100110001111110100000001100101011010100010101000000212212122222111121121111122112211112221212222211212122112222211111212211111111111111111111", "positions_angstrom": [[1.53, 4.424, 11.103], [1.597, 6.245, 12.55], [10.158, 10.14, 11.244], [1.632, 0.489, 9.86], [9.709, 5.773, 11.326], [9.526, 3.358, 15.448], [4.453, 9.65, 6.996], [9.879, 1.496, 13.51], [8.537, 1.467, 6.547], [7.943, 7.272, 10.372], [2.735, 5.37, 11.705], [7.376, 3.233, 5.234], [0.946, 4.693, 7.236], [3.69, 2.836, 12.765], [5.84, 0.144, 10.855], [6.876, 3.673, 9.158], [5.668, 2.308, 6.759], [6.455, 2.206, 13.814], [1.641, 2.033, 10.456], [7.638, 4.477, 6.275], [7.565, 4.66, 10.216], [6.963, 2.121, 9.584], [7.037, 1.801, 6.02], [3.736, 7.984, 9.055], [9.396, 3.021, 13.915], [0.145, 10.322, 9.688], [4.227, 7.091, 6.648], [0.634, 2.072, 6.828], [2.06, 8.692, 7.129], [7.397, 9.024, 12.254], [3.468, 4.472, 12.865], [3.752, 5.894, 10.588], [8.15, 1.049, 11.654], [0.188, 2.148, 11.216], [7.415, 5.428, 15.975], [10.15, 5.696, 7.26], [6.988, 7.55, 11.68], [1.544, 3.213, 7.565], [5.978, 0.838, 9.406], [6.539, 0.26, 5.642], [0.088, 8.867, 8.962], [5.784, 6.479, 8.625], [7.687, 3.846, 7.773], [4.573, 2.698, 7.885], [6.948, 0.033, 12.034], [4.734, 6.973, 9.813], [0.469, 8.68, 7.38], [9.09, 5.178, 6.135], [5.508, 7.71, 10.997], [5.279, 3.87, 8.8], [6.431, 0.597, 13.483], [10.352, 9.984, 6.604], [2.952, 2.227, 11.443], [9.736, 1.052, 11.941], [9.738, 0.863, 8.734], [0.418, 5.137, 12.092], [5.798, 6.813, 7.018], [8.669, 5.867, 10.116], [4.536, 1.378, 8.841], [9.944, 0.983, 7.134], [3.575, 8.362, 7.466], [7.029, 6.462, 12.81], [6.461, 5.6, 6.188], [10.321, 4.144, 13.198], [6.073, 9.755, 6.859], [6.198, 2.168, 15.432], [9.519, 5.755, 8.753], [6.605, 8.215, 6.707], [3.15, 3.108, 7.224], [6.627, 10.364, 8.275], [1.504, 2.949, 9.153], [10.481, 7.232, 6.863], [5.033, 1.313, 22.136], [10.34, 2.865, 19.372], [1.531, 8.034, 23.525], [1.528, 9.288, 21.942], [8.684, 7.929, 18.31], [6.78, 5.45, 22.425], [6.89, 10.241, 20.37], [1.533, 6.562, 22.138], [6.779, 4.075, 23.895], [8.527, 9.29, 21.942], [10.28, 5.451, 22.425], [5.033, 2.782, 23.527], [2.507, 3.658, 15.749], [5.086, 2.727, 19.856], [6.491, 3.758, 16.687], [10.494, 5.445, 20.324], [8.53, 6.565, 22.135], [4.568, 7.121, 14.691], [3.164, -0.019, 20.338], [1.534, 4.037, 21.945], [1.086, 4.834, 18.064], [5.502, 4.069, 18.42], [10.37, 6.618, 18.702], [1.597, 9.151, 19.74], [5.028, 9.575, 19.829], [3.282, 1.635, 23.953], [3.28, 4.076, 23.904], [1.65, 10.376, 17.991], [8.634, 1.796, 19.477], [10.276, 1.636, 23.952], [3.283, 6.886, 23.953], [5.865, 7.798, 19.31], [3.58, 1.561, 16.345], [10.158, 3.523, 17.282], [8.535, 0.089, 18.316], [6.78, 9.326, 23.9], [8.531, 1.318, 22.127], [5.031, 6.565, 22.134], [1.3, 7.8, 18.119], [10.278, 0.2, 22.426], [4.35, 6.488, 19.113], [6.779, 6.884, 23.952], [10.281, 6.886, 23.951], [5.037, 9.289, 21.94], [5.028, 4.037, 21.944], [3.28, 0.2, 22.425], [3.223, 5.322, 20.298], [6.971, 2.477, 20.259], [1.53, 1.313, 22.142], [8.462, 9.209, 16.678], [5.032, 8.034, 23.525], [10.385, 8.113, 20.197], [3.281, 9.327, 23.894], [8.531, 2.784, 23.521], [3.38, 5.464, 15.575], [3.789, 6.134, 17.346], [8.531, 4.042, 21.939], [6.785, 1.633, 23.95], [8.53, 8.035, 23.526], [10.279, 4.078, 23.896], [6.783, 0.198, 22.424], [3.008, 2.725, 19.506], [6.72, 9.742, 16.245], [1.511, 4.013, 19.844], [8.674, 9.221, 19.863], [10.076, 0.192, 20.303], [1.531, 2.786, 23.529], [4.986, 0.956, 18.838], [3.282, 5.448, 22.43], [10.276, 9.327, 23.898], [3.635, 9.228, 15.644], [3.372, 8.14, 19.62], [0.509, 1.707, 17.049], [10.49, 9.917, 16.371], [7.797, 3.079, 13.539], [5.167, 4.618, 15.397], [3.068, 2.435, 15.441], [6.253, 6.166, 14.482], [3.591, 7.965, 15.139], [8.208, 2.99, 17.798], [8.657, 7.415, 15.729], [8.524, 6.187, 16.268], [3.155, 2.078, 14.083], [0.626, 0.383, 17.125], [2.354, 7.278, 15.285], [1.734, 8.746, 16.449], [5.08, 0.181, 15.756], [3.054, 1.271, 18.22], [9.418, 5.611, 17.147], [5.311, 2.754, 12.796]]}, "run_times": ["melt and quench of 2 cells with the learned potential PET-MAD, 64 runs (162 atoms): 2,674 to 4,575 s each on 4 vCPUs (AMD EPYC, Intel Xeon).", "r²SCAN relaxation, 128 runs (162 atoms): 99 to 1,332 s each on 16 vCPUs (AMD EPYC, Intel Xeon).", "HSE06 single point, 4 runs (162 atoms): 365 to 832 s each on 16 vCPUs (AMD EPYC, Intel Xeon)."]}